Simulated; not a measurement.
{"formula": "Mg2ZnNpO6", "space_group": "R3", "property": "magnetic ground state among collinear orders", "method": {"name": "r²SCAN", "program": "dft", "known_error": "On compounds of Ce, Yb and the actinides in our tests, it told rightly whether a magnet has a net moment or is an antiferromagnet in 29 of 41, and gave moments to 30 of 43 that have no magnetic order."}, "notes": ["The moments are spins alone, and a site's is that within a sphere whose radius is about 0.4 of its atom's shortest bond.", "A label such as O1 counts that element's sites, in the structure's order.", "The values with spin–orbit coupling rest on a further run, with no atom moved and the spins started along c. All the others leave it out. A small change in an actinide's spin doesn't show that the coupling matters little.", "A partly filled 5f shell has several states in r²SCAN, and a calculation can end in one that is up to 0.1 eV per atom above the lowest, with another gap and another ranking of the magnetic orders.", "The moments on neptunium are the spins alone, without the orbital moment, which opposes the spin and is usually as large or larger. The real moments on neptunium, and their order, may be quite different, or they may vanish.", "r²SCAN puts the filled 5f levels of neptunium too high and the empty ones too low, so the real gap may be much wider than r²SCAN's, as it was by 1.5 to 2 eV in our tests of three dioxides.", "With spin–orbit coupling a gap in r²SCAN is usually too narrow, so it needn't be nearer the real one than the gap without."], "caution": "Some of these results are doubtful; see the notes after them.", "structure": {"cell": {"a": 5.275, "c": 14.21}, "sites": [["Mg", "3a", 0, 0, 0], ["Mg", "3a", 0, 0, 0.4919], ["Zn", "3a", 0, 0, 0.2076], ["Np", "3a", 0, 0, 0.6983], ["O", "9b", 0.03, 0.3574, 0.7677], ["O", "9b", 0.033, 0.6672, 0.2704]], "relaxed_in": "r²SCAN", "starting_structure": "a calculated one from the Alexandria database"}, "values": {"magnetic_order": "ferromagnetic", "kind_of_order_is_decided_in_this_method": false, "net_moment_μB_per_formula_unit": 1.0, "magnetisation_T": 0.1, "site_moments_μB": {"Np": 1.04, "O1": -0.05, "O2": -0.05}, "with_spin_orbit": {"sizes_of_spin_moments_μB": {"Np": 0.96}, "net_spin_moment_μB_per_formula_unit": 0.95}, "without_it_on_the_same_k_points": {"sizes_of_spin_moments_μB": {"Np": 1.04}, "net_spin_moment_μB_per_formula_unit": 1.0}, "list_of_orders": [{"order": "parallel spins", "energy_meV_per_magnetic_atom": 0}, {"order": "spins opposed in none of the Np–Np pairs at 5.27 Å and all at 5.63 Å", "energy_meV_per_magnetic_atom": 0.4}, {"order": "spins opposed in 2/3 of the Np–Np pairs at 5.27 Å and 1/3 at 5.63 Å", "energy_meV_per_magnetic_atom": 0.9}, {"order": "spins opposed in 2/3 of the Np–Np pairs at 5.27 Å and 2/3 at 5.63 Å", "energy_meV_per_magnetic_atom": 1.0}]}, "ground_state": {"method": "r²SCAN", "program": "dft", "energy_above_hull_meV_per_atom": 47}, "notes_on_the_results": {"notes": ["By their coarse meshes of k-points, the list's energies can be several meV off.", "The magnetic order is undecided, since the lowest states are too close to rank with confidence. One of them has opposed spins and no net moment, and the values are for another.", "This is the lowest state found from five collinear starts. The list's distances and energies, per Np, are from rougher runs with fewer k-points, on the structure relaxed from parallel spins. With the full k-points, and relaxed only where that promised a gain, the best other state lies 0.4 meV per Np higher. The gap depends on the order: in r²SCAN and on the same k-points, another state, with opposed spins and no net moment, has a gap that is 0.07 eV wider. The list leaves out the state without moments, which lies at +651."]}}